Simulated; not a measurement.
{"formula": "MgVBO4", "space_group": "Cmcm", "property": "band gap", "method": {"name": "HSE06, without phonons or spin–orbit coupling", "program": "dft", "known_error": "In our tests on seven magnetic oxides of Ti or V, HSE06's gap was 0.9 to 2.2 eV wider than the measured one."}, "notes": ["Whether the gap is direct is judged in the zone of the magnetic cell, which is twice as large as the crystal's primitive cell and folds its bands.", "Excitations within a partly filled d shell can absorb light far below this gap.", "The remaining notes are on the crystal's structure and ground state.", "r²SCAN+U can choose the wrong magnetic order, or give one to a crystal that really has none."], "values": {"band_gap_eV": 3.33, "gap_type": "indirect, but nearly direct", "least_direct_gap_eV": 3.34, "sizes_of_the_largest_moments_within_atomic_spheres_μB": {"V": 1.5}}, "structure": {"cell": {"a": 5.234, "b": 7.91, "c": 6.052}, "sites": [["Mg", "4c", 0, 0.3304, 0.25], ["V", "4a", 0, 0, 0], ["B", "4c", 0, 0.6569, 0.25], ["O", "8f", 0, 0.2415, 0.5534], ["O", "8g", 0.2323, 0.5379, 0.25]], "relaxed_in": "r²SCAN+U (U = 1 eV on V)", "starting_structure": "a calculated one from the Alexandria database"}, "ground_state": {"method": "r²SCAN+U", "program": "dft", "energy_above_hull_meV_per_atom": 94, "band_gap_eV": 1.71, "magnetic_order": "antiferromagnetic"}, "run_times": {"this_property": ["HSE06 single point with band energies (28 atoms, 30 k-points, bands at 8 k-points, spin-polarised): 52 s on 16 vCPUs (AMD EPYC)."]}}